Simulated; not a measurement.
{"formula": "VSnSb", "space_group": "Fddd", "property": "Mössbauer parameters", "of": {"nucleus": "121Sb"}, "method": {"name": "r²SCAN", "program": "dft", "known_error": "In our tests its isomer shifts missed 16 measured ones by 0.5 mm/s on average, and its quadrupole couplings missed 83 measured ones of various elements, three of them Sb's, by 10% in the median."}, "notes": ["The parameters are for atoms at rest. Velocities are for the γ ray of 37.13 keV. The coupling is eQVzz, for the ground level's tabulated quadrupole moment Q of −543 mb (Stone, IAEA, INDC(NDS)-0833, 2021).", "The hyperfine field rests on the calculated magnetic order, leaves out its orbital and dipolar parts, and isn't given as a value. At Sb in Pd₂MnSb it was 15% too large (Phys. Rev. C 13, OSTI 7362589).", "The isomer shift is against InSb, from the density at the nucleus by a straight line that is fitted to the measured shifts of 16 sites. In our tests that line put InSb itself at +0.47 mm/s, and not at zero. How well it ranks similar crystals hasn't been tested.", "Spin–orbit coupling is left out, which can move the gradients at and beside Sn and Sb. In our tests it moved some heavy elements' by next to nothing, and Bi's in Bi₂Se₃ by over half.", "The gradients are those of the magnetic state, whose order, uneven filling of the orbitals or slight distortion can give a site a gradient or an asymmetry that the structure's symmetry forbids.", "The remaining notes are on the crystal's structure and ground state.", "r²SCAN puts grey tin, the reference for Sn, about 0.1 eV per atom too far below white tin, the metal (against the real difference in Mehl et al., arXiv:2010.07168). So a metal's formation energy can be about 0.1 eV too high for each Sn atom, as our fit to measured intermetallics also finds, with a wide scatter. That changes its energy above the hull only where elemental Sn is a competing phase.", "r²SCAN can give a metal moments that are too large, or that the real one lacks, and can choose the wrong order."], "values": {"sites": {"Sb": {"isomer_shift_mm_per_s": -0.48, "quadrupole_coupling_mm_per_s": 6.65, "Vzz_1e21_V_per_m2": -15.2, "asymmetry": 0.63, "Vzz_axis": "at 35° to its shortest bond (to V)", "contact_hyperfine_field_T": null}}}, "structure": {"origin_choice": 2, "cell": {"a": 5.372, "b": 9.464, "c": 19.139}, "sites": [["V", "16g", 0.125, 0.125, 0.2513], ["Sn", "16f", 0.125, 0.2912, 0.125], ["Sb", "16g", 0.125, 0.125, 0.5478]], "relaxed_in": "r²SCAN", "starting_structure": "a calculated one from the Open Quantum Materials Database"}, "ground_state": {"method": "r²SCAN", "program": "dft", "energy_above_hull_meV_per_atom": 91, "magnetic_order": "antiferromagnetic"}, "notes_on_the_results": {"notes": ["At Sb the calculation gives a contact hyperfine field of size 1.9 T.", "By Löwdin's projections, Sb's valence shell holds 1.68 s and 3.37 p electrons, of which the p orbital along the axis of Vzz holds 1.22 electrons, and the two across it 1.07 each on average. These counts move charge from anions to cations, so they compare only between sites with like neighbours, and to about 0.03 electron. In our tests an imbalance of under 0.2 electron followed the gradient poorly. In a few test crystals an s electron was worth about −19 mm/s of shift, and a p electron +1."]}, "run_times": {"this_property": ["r²SCAN single point with electric field gradients, 2 runs (12 atoms, spin-polarised): 2.2 min (768 k-points) and 2.7 min (384 k-points) on 16 vCPUs.", "r²SCAN single point (12 atoms, 384 k-points, spin-polarised): 4.4 min on 16 vCPUs (Intel Xeon).", "Together these used 2.5 vCPU-hours."]}}